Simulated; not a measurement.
{"formula": "C4H10Cl2NOP", "space_group": "P2_1/c", "property": "band gap", "method": {"name": "HSE06, without phonons or spin–orbit coupling, but for the values that name the coupling", "program": "dft", "known_error": "In our tests on crystals of molecules or rare-gas atoms, HSE06's gap was 2 to 4.6 eV narrower than our G₀W₀'s and 3.8 narrower than one measured band gap, though 0.3 above one edge of absorption."}, "notes": ["Coordinates of k are in the reciprocal axes of the conventional cell."], "structure": {"cell": {"a": 8.177, "b": 10.106, "c": 10.807, "beta": 113.36}, "sites": [["C", "4e", 0.1143, 0.099, 0.1289], ["C", "4e", 0.1263, 0.1923, 0.7568], ["C", "4e", 0.2173, 0.1755, 0.2583], ["C", "4e", 0.2329, 0.0938, 0.3813], ["H", "4e", 0.0212, 0.5801, 0.3796], ["H", "4e", -0.0082, 0.2094, 0.7513], ["H", "4e", 0.1068, 0.1557, 0.0407], ["H", "4e", 0.1169, 0.1332, 0.6695], ["H", "4e", 0.1001, 0.0701, 0.376], ["H", "4e", 0.1777, 0.004, 0.1286], ["H", "4e", 0.2007, 0.1356, 0.848], ["H", "4e", 0.303, 0.0011, 0.3847], ["H", "4e", 0.305, 0.1481, 0.4745], ["H", "4e", 0.4221, 0.1905, 0.7583], ["P", "4e", 0.4528, 0.6116, 0.2415], ["O", "4e", 0.4856, 0.0301, 0.7318], ["N", "4e", 0.3991, 0.2108, 0.2665], ["Cl", "4e", 0.2169, 0.6725, 0.098], ["Cl", "4e", 0.4082, 0.6538, 0.4096]], "relaxed_in": "r²SCAN+rVV10", "starting_structure": "a measured one from the Crystallography Open Database"}, "values": {"band_gap_eV": 5.93, "gap_type": "indirect, but nearly direct", "valence_top_at": "zone-boundary point k = (0.5, 0, 0)", "conduction_bottom_at": "Γ", "least_direct_gap_eV": 5.94, "least_direct_gap_at": "zone-boundary point k = (0.5, 0, 0)", "band_gap_with_spin_orbit_eV": 5.93}, "ground_state": {"method": "r²SCAN+rVV10", "program": "dft", "energy_above_hull_meV_per_atom": 101, "band_gap_eV": 4.84, "magnetic_order": "none"}, "notes_on_the_results": {"notes": ["Spin–orbit coupling doesn't change the gap in r²SCAN on this structure, and so is taken not to change HSE06's.", "The remaining notes are on the crystal's structure and ground state.", "Its volume ends 6% smaller than in the measured structure from which it began. The calculation leaves out thermal and zero-point expansion."]}, "run_times": {"this_property": ["HSE06 single point with band energies (76 atoms, 6 k-points, bands at 7 k-points): 31 s on 32 vCPUs (Intel Xeon).", "r²SCAN single point, 2 runs (76 atoms): 11 s (16 k-points) and 19 s (48 k-points) on 16 vCPUs (AMD EPYC).", "r²SCAN single point with band energies, 2 runs (76 atoms, 16 k-points): 17 s (bands at 15 k-points) and 38 s (bands at 64 k-points) on 16 vCPUs (AMD EPYC).", "r²SCAN+SOC single point with band energies (76 atoms, 16 k-points, with a search for the band edges over many further k-points): 29 s on 16 vCPUs (AMD EPYC).", "Together these used 47 vCPU-minutes.", "Of these, the runs added for a study of the band edges with spin–orbit coupling (methods run: r²SCAN, r²SCAN+SOC) used 30 vCPU-minutes.", "A calculation may also rest on runs that weren't added for it."]}}